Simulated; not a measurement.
{"formula": "AgScS2", "space_group": "R3m", "property": "elastic stiffness", "method": {"name": "r²SCAN, from the stresses under strains of about 1% with the atoms relaxed, at 0 K", "program": "dft", "known_error": "In our tests of r²SCAN on semiconductors and insulators without moments, the bulk modulus was typically 6% from the measured one (167 crystals), and the shear modulus 4%, mostly too high (57)."}, "notes": ["The constants are the independent ones, in Voigt's notation, with x along a and y in the plane of a and b.", "The first three moduli are a polycrystal's, as Hill's means of Reuss's and Voigt's bounds, and they give the sound speeds and the Debye temperature. The hydrostatic bulk modulus is a single crystal's, in the limit of zero pressure. The minimum conductivity is Cahill's estimate of what vibrations alone would carry in the same solid fully disordered, at high temperature, and isn't the crystal's.", "An elastically stable crystal can still have unstable vibrations.", "The remaining notes are on the crystal's structure and ground state.", "r²SCAN puts Cu's and Ag's filled d levels too high, so such a compound's gap is typically 0.6 to 1.1 eV too narrow, and can close."], "caution": "Some of these results are doubtful; see the notes after them.", "values": {"bulk_modulus_GPa": 73.2, "shear_modulus_GPa": 22.1, "young_modulus_GPa": 60.2, "poisson_ratio": 0.36, "elastically_stable": true, "elastic_constants_GPa": {"C11": 112, "C12": 42.7, "C13": 51.1, "C33": 156, "C44": 10.6, "C14": -4.9}, "density_g_per_cm3": 4.32, "hydrostatic_bulk_modulus_GPa": 72.0, "bulk_modulus_bounds_GPa": [72.0, 74.3], "shear_modulus_bounds_GPa": [17.4, 26.8], "universal_anisotropy_index": 2.7, "bulk_over_shear_modulus": 3.31, "young_moduli_along_x_y_z_GPa": [84.3, 84.3, 122], "linear_compressibilities_along_x_y_z_per_TPa": [5.55, 5.55, 2.78], "longitudinal_sound_speed_km_per_s": 4.87, "transverse_sound_speed_km_per_s": 2.26, "mean_sound_speed_km_per_s": 2.55, "debye_temperature_K": 275, "minimum_lattice_thermal_conductivity_W_per_m_K": 0.69}, "structure": {"cell": {"a": 3.743, "c": 20.631}, "sites": [["Ag", "3a", 0, 0, 0], ["Sc", "3a", 0, 0, 0.1506], ["S", "3a", 0, 0, 0.4106], ["S", "3a", 0, 0, 0.8825]], "relaxed_in": "r²SCAN", "starting_structure": "a calculated one from the Materials Project"}, "ground_state": {"method": "r²SCAN", "program": "dft", "energy_above_hull_meV_per_atom": 0, "magnetic_order": "none"}, "notes_on_the_results": {"notes": ["The crystal is so anisotropic that its polycrystal's shear modulus, and what follows from that, is only a rough guide."]}, "run_times": {"this_property": ["r²SCAN relaxation in a fixed cell for the elastic constants, 5 runs (4 atoms, 256 k-points): from 5 s (2 steps) to 30 s (5 steps) on 4 vCPUs (Intel Xeon), summing to 90 s."]}}